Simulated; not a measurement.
{"film": "amorphous Ga–Zn oxide (Ga:Zn = 1:2)", "defect": "a doubly ionised oxygen vacancy", "series": "Oxygen vacancies in whole cells of amorphous In–Ga–Zn oxides, from film to film", "method": "Plane-wave PAW DFT in our DFT code, at the one k-point (¼, ¼, ¼) and at the film's own fixed lattice. r²SCAN found the structures, with the middle of a smooth cutoff at 330 eV in the searches and then at 540 eV. HSE06, DD-PBE0 and HISS are single points at those structures, at 510 eV. DD-PBE0 has 1/ε∞ = 0.302 of exact exchange, by the film's calculated ε∞, and HISS is a double range-separated hybrid. An even number of electrons was relaxed without spin, and then tested for a lower magnetic state in r²SCAN, but not in the hybrids. \"HSE06, relaxed\" has each structure converged again in HSE06. The search alone was at the k-point (½, ½, ½). A site is named by the metals about its O in the perfect film. A vacancy's site is the O's place that is left over when all O are matched to those by the least movement. The vacancy was relaxed at every O, and again with each near O halfway into it. Further starts came from a learned potential, which relaxed nine hard shakes at every O, and annealed the 16 lowest sites for 16 ps at up to 900 K. The neutral vacancy was relaxed at every O and about the lowest ionised forms, with metals drawn together, but had no anneal of its own, which may raise the level. A neutral form counts only if it keeps its electrons, though one that gives them to the conduction band may lie lower. A minimum or a hop wasn't kept if its atoms that move over 0.5 Å (16 or more, for a neutral form) form a chain across the cell, and so join their own images. A glass can relax for good when it's disturbed. So at low or limiting minima the defect was undone and the film relaxed, and any gain of over 0.05 eV was added back there, and at each minimum that is nearer to that film than to the first. That test can miss a gain, so a low site may still owe some of its depth to one. It can also find a gain that a form hadn't taken, which puts that form too high. A vacancy's O was put back in its own place and in other holes, 24 of them for the lowest sites. A minimum's chain across the cell was counted from the first film. But once the search had ended, up to two refused minima of charge +2 were tested further, if they lay over 0.05 eV under the lowest and had no chain as counted from a film that had relaxed for good. Each was kept if it stayed that low after more tests for a gain, and also after allowing for its change against plain vacancies in a cell four times as large. A gain that those tests found was also added back at any kept minimum that is nearer to its film than to every earlier one. The table's energies are r²SCAN single points at 540 eV on the search's structures. An O's lowest minimum may also be one that the search for hops came upon, and the low sites were searched hardest. The cell's lowest were relaxed again at 540 eV. A linear fit of ours, of the hybrids' energies to interatomic distances, then picked any further minima of charge +2 that a hybrid might put under the lowest, and up to three of those were converged too. One was passed over if it lay in another relaxed film, or if its own or a neighbour's undoing showed a gain in r²SCAN, or by that fit one of over half its depth in a hybrid. No value is the fit's. A formation energy has the Fermi level at the same method's conduction edge, with the atoms at rest, counts O from ½O₂ and H from ½H₂, and has Kumagai and Oba's correction for a charge's images, as the mean over the cell's converged structures at that charge. The level is the Fermi level at which the lowest forms that were found at the two charges tie, wherever they lie in the cell. It's counted from that edge, so one in the gap is negative. Lengths, charges and harmonic wavenumbers are r²SCAN's. In, Ga and Zn count as bonded to O within 2.65, 2.35 and 2.5 Å, and to H within 2.45, 2.2 and 2.25. A bond to O is broken or made if it passes that by 0.15 Å on both sides.", "film's_making": "The film is modelled by 7 cubic, periodic and stoichiometric cells of 156 atoms, with no surface and no hydrogen of their own. A learned potential cooled each from a melt, at 30 K/ps from 1,900 to 700 K, at no pressure. Most compositions were cooled more slowly, but those like this one then tend to crystallise. 1 more of this film's cells was dropped for beginning to crystallise. r²SCAN relaxed the cells to zero pressure, though a cube keeps a shear stress of about 1 GPa, and aged them: it put a vacancy (neutral, and +2) or a proton at each O, or a hydride beside each metal atom, relaxed, undid that and relaxed again, and kept any form that was over 0.04 eV lower with no O–O or metal–metal bond. A wider search can still find lower ones. A sputtered or ALD film isn't made so, and its structure may differ.", "known_errors": "In six cells of different compositions, r²SCAN's search for the ionised vacancy went on with more starts at every O, about 65% more hops and a longer anneal at 1,000 K, which lowered the lowest site in two, by 0.05 and 0.15 eV (2 and 10% of the long-range barrier). None of those cells was of lowered density. A minimum that is nearer to several relaxed films than to the first takes the greatest of their gains, which may be too much. At the search's own sites every method takes r²SCAN's gain, which the lowest has in about a third of the cells. Some of a site's depth in a hybrid may be a gain of the film's that r²SCAN lacks. The remaining tests were of defects at single sites in such films. Forms in five compositions were relaxed again in cells eight times as large, in r²SCAN at the lower cutoff and with no new search. Some bare vacancies then gave their electrons to the band, and fell by 0.4 to 1.5 eV (30% of r²SCAN's gap or more), so the small cell can hold forms that a film wouldn't. They were all three neutral ones whose filled level lay within 0.3 eV of the conduction edge, three of 13 from there to 0.7, and seven of nine at +1 within 0.6, but none of 13 deeper forms. With electrons kept at the defect, 39 levels moved by 0.05 eV (root mean square; 4% of that gap), and 81 formation energies by 0.06, but 20 others, in which more than five atoms move over 0.5 Å, by 0.18 (15%). At the same structures, 16 r²SCAN levels differed in VASP by 0.04 eV, and 40 formation energies by 0.07 (root mean squares; 3 and 5% of the gap). From each method's conduction edge, 29 levels lay on average 0.57 eV higher in r²SCAN than in the RPA with G₀W₀'s edge, and 0.40 higher in HSE06 (19 and 14% of G₀W₀'s gap). DD-PBE0's and HISS's differed from the RPA's by 2 and 5% of it (root mean squares), though their gaps are 17% wider.", "lab_check": "We found no measured thermodynamic level or formation energy of this defect in an amorphous film, so those and their trends with composition are unchecked. In crystalline ZnO, each method makes the vacancy deep, with no stable +1 charge, as is observed. Its filled level's depth there was 32% (1.0 eV) less than its absorption peak's energy in HSE06, which misses our bar of 0.8 eV, and 9 to 11% less in DD-PBE0 and HISS. With no bar set, 53 neutral vacancies' filled levels in amorphous InGaZnO₄ were compared with the mean optical depths of states in two sorts of transistor, which were put down to vacancies only by comparison with DFT. On average HSE06's were 17 and 31% too shallow, DD-PBE0's 36 and 13% too deep, and HISS's within 15%. HSE06's gap of amorphous InGaZnO₄ is 21% under measured ones, and DD-PBE0's and HISS's are 8 to 9% over.", "cell": {"name": "cell 7", "atoms": "Ga24 Zn48 O84", "side_Å": 12.62, "film's_density_g/cm³": 5.14, "defects_per_cm³": "5e+20"}, "table_in_r²SCAN": {"columns": "the O that was taken out and its metals; after a plain relaxation, the O whose place is vacant, the furthest move of an atom in Å and the energy; and the energy of the lowest minimum that was found with the first O's place vacant. Energies are in eV, over the table's lowest.", "rows": ["72 GaZn2 120 2.9 0.98 2.08", "73 GaZn3 73 0.6 1.53 0.83", "74 Ga2Zn 74 0.8 2.96 2.62", "75 Ga2Zn 75 0.9 3.34 3.34", "76 GaZn3 76 0.7 1.27 0.21", "77 GaZn2 77 1.3 0.62 0.52", "78 GaZn2 78 2.4 0.84 0.84", "79 GaZn2 79 1.5 1.89 1.70", "80 Ga2Zn 80 0.8 3.43 3.07", "81 Ga2Zn 81 1.0 3.14 3.13", "82 GaZn2 82 1.0 1.54 0.80", "83 GaZn3 83 0.8 0.29 0.25", "84 Ga2Zn 84 0.9 2.72 2.72", "85 GaZn2 85 1.4 2.07 1.69", "86 GaZn2 86 1.0 2.40 2.08", "87 GaZn2 87 1.1 2.27 1.57", "88 GaZn3 88 1.3 1.70 1.70", "89 GaZn3 89 1.1 0.25 0.14", "90 GaZn3 90 1.3 2.49 2.49", "91 Ga2Zn 91 1.1 1.36 1.36", "92 GaZn3 92 1.3 1.42 1.00", "93 Zn4 93 1.9 1.02 0.68", "94 GaZn2 94 1.1 1.79 1.79", "95 Ga2Zn2 95 0.9 1.79 1.00", "96 GaZn3 103 1.4 1.30 1.12", "97 GaZn2 97 1.0 1.77 1.77", "98 GaZn2 98 1.1 0.61 0.36", "99 Zn4 99 0.5 2.14 2.07", "100 Ga2Zn2 100 1.3 2.45 2.45", "101 GaZn3 101 1.6 2.04 2.04", "102 GaZn2 102 1.1 2.12 1.95", "103 Ga2Zn2 103 0.6 1.38 0.92", "104 Ga2Zn 76 1.6 1.45 1.88", "105 GaZn2 105 1.2 2.27 2.22", "106 GaZn2 106 0.6 1.17 1.11", "107 GaZn3 107 0.9 2.68 2.11", "108 GaZn2 108 0.6 2.78 2.33", "109 GaZn2 109 1.2 0.65 0.27", "110 GaZn3 110 0.9 2.00 2.00", "111 GaZn2 111 1.0 2.49 2.45", "112 GaZn2 112 0.9 2.71 2.71", "113 Ga3 113 1.0 2.08 2.05", "114 Zn4 114 1.1 1.48 1.05", "115 Zn4 89 2.5 0.25 none", "116 Ga2Zn 116 1.5 2.48 2.37", "117 Ga2Zn 117 0.8 2.45 2.45", "119 Zn4 119 1.0 1.72 0.97", "120 Zn3 120 0.7 0.98 0.64", "121 GaZn2 121 1.3 1.01 1.01", "122 Ga2Zn2 122 1.3 0.49 0.00", "123 Ga2Zn 123 0.5 3.00 2.96", "124 GaZn3 124 1.2 2.31 1.78", "125 Zn4 125 0.7 1.63 1.56", "126 Ga2Zn 126 0.8 3.02 3.00", "127 GaZn3 127 0.9 3.25 2.52", "128 GaZn2 128 0.8 1.74 1.74", "129 Zn4 129 1.4 0.98 0.66", "130 GaZn3 130 1.8 1.39 1.39", "131 GaZn2 131 1.0 1.97 1.85", "132 Ga2Zn 132 1.5 1.95 1.95", "133 Zn3 133 1.1 1.50 0.54", "134 Ga2Zn 134 1.1 3.68 3.17", "135 Ga2Zn 135 1.5 1.19 1.19", "136 GaZn2 136 1.8 1.76 1.76", "137 Zn4 149 2.3 1.05 1.00", "138 GaZn2 138 0.6 4.06 3.62", "139 GaZn2 139 0.9 0.70 0.60", "140 GaZn2 140 0.8 2.75 2.63", "141 GaZn2 141 1.8 1.33 1.08", "142 Ga2Zn2 109 2.9 1.03 none", "143 Zn4 143 1.1 1.30 1.12", "144 GaZn3 144 1.9 1.44 1.44", "145 Ga2Zn2 145 1.2 2.82 2.65", "146 GaZn3 146 1.2 1.22 0.88", "147 GaZn3 147 1.3 2.49 2.47", "148 GaZn2 148 0.9 0.46 0.17", "149 Zn3 149 0.9 0.88 0.55", "150 Ga2Zn 150 0.8 2.13 2.13", "151 Ga2Zn 151 0.8 1.55 1.55", "153 GaZn3 153 0.7 3.44 2.96", "154 GaZn3 89 2.2 0.27 none", "155 GaZn2 155 1.1 2.02 1.65"], "after_a_plain_relaxation": {"mean_eV": 1.81, "standard_deviation_eV": 0.87, "mean_by_metals_eV": {"Zn3": "1.12 at 3 sites", "Zn4": "1.29 at 9 sites", "Ga2Zn2": "1.66 at 6 sites", "GaZn3": "1.73 at 19 sites", "GaZn2": "1.74 at 28 sites", "Ga2Zn": "2.49 at 16 sites"}}}, "O_whose_plain_relaxation_failed_or_spanned_the_cell": {"GaZn3": 1, "Ga2Zn2": 1}, "cell's_gap_eV": {"r²SCAN": 1.58, "HSE06": 2.79, "DD-PBE0": 4.0, "HISS": 3.7, "HSE06, relaxed": 2.82}, "lowest_at_charge_+2": [{"site": "O 122 (Ga2Zn2)", "its_metals_in_the_perfect_film_(and_how_many_O_each_has)": "Ga at 1.89 Å (4 O), Ga at 1.95 Å (4 O), Zn at 2.09 Å (4 O), Zn at 2.15 Å (4 O)", "film's_change": {"furthest_move": "O by 1.38 Å", "move_over_0.5_Å": "9 O, 9 Zn and 1 Ga", "bonds_broken": "6 Zn–O", "bonds_made": "3 Ga–O and 11 Zn–O"}, "atoms_within_3.5_Å_xyz": "O -0.55 -1.36 0.28; Ga -0.53 -0.84 -1.49; O -0.71 1.33 1.29; Zn -0.38 1.88 -0.64; Ga -0.42 -0.57 1.95; O 0.17 0.73 -2.12; O 0.76 -1.80 -2.36; O -2.45 -0.77 -1.79; Zn 2.99 0.87 0.69; O -2.26 2.17 -1.13; Zn 1.97 -0.11 -2.68; O 3.06 0.77 -1.23; Ga 0.34 2.65 2.13; O 2.01 2.39 1.42; O 2.89 -0.84 1.68; O 0.36 -2.24 2.62; Zn -0.14 -3.35 0.90", "formation_energy_eV": {"r²SCAN": 2.63, "HSE06": 2.94, "DD-PBE0": 4.0, "HISS": 3.98, "HSE06, relaxed": 2.99}}, {"site": "O 122 (Ga2Zn2)", "its_metals_in_the_perfect_film_(and_how_many_O_each_has)": "Ga at 1.89 Å (4 O), Ga at 1.95 Å (4 O), Zn at 2.09 Å (4 O), Zn at 2.15 Å (4 O)", "film's_change": {"furthest_move": "O by 1.34 Å", "move_over_0.5_Å": "8 O, 8 Zn and 1 Ga", "bonds_broken": "4 Zn–O", "bonds_made": "3 Ga–O and 10 Zn–O"}, "atoms_within_3.5_Å_xyz": "O -0.61 -1.35 0.26; Ga -0.52 -0.83 -1.50; O -0.74 1.35 1.30; Zn -0.43 1.90 -0.61; Ga -0.43 -0.58 1.94; O 0.15 0.77 -2.11; O 0.77 -1.75 -2.41; O -2.43 -0.78 -1.81; Zn 2.95 1.01 0.90; O -2.30 2.15 -1.13; O 3.10 0.63 -1.11; Zn 1.88 -0.04 -2.82; O 0.39 -2.25 2.56; Ga 0.27 2.68 2.15; O 3.02 -0.82 1.54", "formation_energy_eV": {"r²SCAN": 2.65, "HSE06": 2.98, "DD-PBE0": 4.04, "HISS": 4.02, "HSE06, relaxed": 3.03}}, {"site": "O 89 (GaZn3)", "its_metals_in_the_perfect_film_(and_how_many_O_each_has)": "Zn at 1.93 Å (4 O), Zn at 1.97 Å (4 O), Zn at 2.02 Å (4 O), Ga at 2.07 Å (5 O)", "film's_change": {"furthest_move": "Zn by 1.15 Å", "move_over_0.5_Å": "1 Zn and 4 O", "bonds_broken": "2 Zn–O", "bonds_made": "5 Zn–O"}, "atoms_within_3.5_Å_xyz": "Zn 0.85 1.25 0.86; Zn -1.96 -0.10 0.56; O -0.89 -1.86 -0.05; O 0.35 -0.52 1.96; O 1.81 0.99 -0.90; Ga 0.65 -2.09 0.98; Zn 0.57 0.67 -2.31; O -1.84 1.35 1.79; Zn -0.31 -2.25 -1.85; O 2.04 -2.18 -0.18; Zn 2.83 -0.69 -1.04; O 0.29 3.07 0.64; O 0.96 -1.16 -2.79; O -3.10 0.17 -0.92; O 2.53 1.35 1.91", "formation_energy_eV": {"r²SCAN": 2.77, "HSE06": 3.13, "DD-PBE0": 4.21, "HISS": 4.12, "HSE06, relaxed": 3.18}}, {"site": "O 76 (GaZn3)", "its_metals_in_the_perfect_film_(and_how_many_O_each_has)": "Ga at 1.87 Å (4 O), Zn at 2.00 Å (4 O), Zn at 2.05 Å (4 O), Zn at 2.13 Å (4 O)", "film's_change": {"furthest_move": "O by 1.58 Å", "move_over_0.5_Å": "8 O, 5 Zn and 3 Ga", "bonds_broken": "1 Ga–O and 6 Zn–O", "bonds_made": "2 Ga–O and 11 Zn–O"}, "atoms_within_3.5_Å_xyz": "O 1.25 -0.42 -0.77; Zn 1.24 0.01 1.30; O -0.48 0.64 1.73; Zn 0.81 1.67 -1.27; Zn 0.29 -1.88 -1.39; O -2.58 0.08 -0.37; Ga -2.17 0.10 1.50; Zn -1.72 0.02 -2.14; O 1.16 -1.86 1.88; O -0.57 1.44 -2.53; O 0.51 3.02 0.04; Zn -0.04 2.50 1.87; Ga 3.10 -0.12 -1.00; O 3.25 0.28 0.86", "formation_energy_eV": {"r²SCAN": 2.84, "HSE06": 3.1, "DD-PBE0": 4.1, "HISS": 3.92, "HSE06, relaxed": 3.15}, "notes": ["The fit picked this site."]}], "lowest_at_charge_0,_from_204_starts": [{"site": "O 114 (Zn4)", "trapped_electrons": {"of_the_highest_filled_level": "Zn with 2 O has 12% (and gains 0.57 e), Zn with 3 O has 10% (and gains 0.42 e), Zn with 3 O has 7% (and gains 0.23 e)", "closest_of_those_metals": "Zn–Zn at 2.44 Å, against 3.43 in the perfect film"}, "film's_change": {"furthest_move": "Zn by 1.15 Å", "move_over_0.5_Å": "2 Zn and 2 O", "bonds_broken": "1 Zn–O", "bonds_made": "2 Zn–O"}, "atoms_within_3.5_Å_xyz": "Zn 1.14 -0.54 -0.52; Zn -0.72 0.91 -1.27; Zn -1.03 -1.58 -0.96; O 1.78 0.35 1.11; Zn 0.22 1.58 1.63; O -0.76 2.32 0.11; O -2.28 -0.08 -1.87; Zn 1.79 -1.32 2.09; O 2.59 -0.98 -1.67; O -0.17 2.21 -2.63; O -2.03 -2.78 0.28; O 0.13 -1.23 3.25", "formation_energy_eV": {"r²SCAN": 3.0, "HSE06": 2.84, "DD-PBE0": 2.92, "HISS": 3.16, "HSE06, relaxed": 2.82}}, {"site": "O 133 (Zn3)", "trapped_electrons": {"of_the_highest_filled_level": "Zn with 2 O has 14% (and gains 0.51 e), Zn with 3 O has 14% (and gains 0.41 e), Zn with 3 O has 10% (and gains 0.28 e)", "closest_of_those_metals": "Zn–Zn at 2.40 Å, against 3.05 in the perfect film"}, "film's_change": {"furthest_move": "Zn by 0.70 Å", "move_over_0.5_Å": "1 Zn", "bonds_broken": "1 Zn–O"}, "atoms_within_3.5_Å_xyz": "Zn -0.26 -1.13 0.83; Zn 0.45 1.16 0.88; Zn -0.78 0.21 -1.31; O -0.10 -2.70 -0.22; O -1.29 2.14 1.39; O -2.72 -0.06 -0.92; O -0.40 -1.20 -2.61; O 1.66 0.97 2.42; O 0.81 3.01 0.00; O -0.45 1.84 -2.54; O 0.05 -1.73 2.71; O 2.62 0.91 -1.67; Zn 1.27 2.27 -1.94; Ga 0.63 -2.58 -1.90; Zn -2.94 1.32 0.57", "formation_energy_eV": {"r²SCAN": 3.02, "HSE06": 2.84, "DD-PBE0": 2.94, "HISS": 3.21, "HSE06, relaxed": 2.83}}], "level_(+2/0)_from_the_conduction_edge_eV": {"r²SCAN": 0.18, "HSE06": -0.05, "DD-PBE0": -0.54, "HISS": -0.38, "HSE06, relaxed": -0.08}, "methods_agree_on_its_sign": false, "notes": ["In the search, the defect was undone at 41 minima of charge +2, and gains of up to 0.89 eV were added back at 33 of all 571.", "Of the minima that the fit picked, 2 were converged and kept."], "run_times": ["rough r²SCAN relaxations of a search, in our DFT code, 104 runs (155 to 156 atoms): 7 to 74 s each on one H200.", "rough r²SCAN relaxations of a search, in our DFT code (155 atoms): 30 s on one H100.", "relaxations with a learned potential, and not DFT, 2 runs (155 atoms): 64 to 70 s each on one shared H100.", "anneals by molecular dynamics, and relaxations with a learned potential, and not DFT, 2 runs (155 atoms): 323 to 387 s each on one shared H100.", "r²SCAN single points at the search's sites, with the search for lower states, in our DFT code, 6 runs (155 atoms): 64 to 74 s each on one H200.", "r²SCAN relaxation and single point, in our DFT code, 9 runs (155 to 156 atoms): 10 to 19 s each on one H200.", "single points in HSE06, DD-PBE0, HISS, with the search for lower states, in our DFT code, 17 runs (155 to 156 atoms): 33 to 41 s each on one H200.", "HSE06 relaxation and single point, in our DFT code, 9 runs (155 to 156 atoms): 17 to 21 s each on one H200.", "single points in r²SCAN, HSE06, DD-PBE0, HISS, with the search for lower states, in our DFT code (156 atoms): 102 s on one H200.", "single points in HSE06, with the search for lower states, in our DFT code (156 atoms): 30 s on one H200.", "the whole cell's rough r²SCAN force constants, by finite differences, in our DFT code, 14 runs (155 atoms): 88 to 108 s each on one H200.", "r²SCAN saddle search and single point, in our DFT code, 8 runs (155 atoms): 11 to 16 s each on one H200.", "HSE06 saddle search and single point, in our DFT code, 8 runs (155 atoms): 21 to 28 s each on one H200.", "the molecule O₂ in each method, in our DFT code (2 atoms): 43 s on one H200.", "r²SCAN saddle search and single point, in our DFT code, 3 runs (155 atoms): 178 to 249 s each on 8 vCPUs (AMD EPYC).", "single points in HSE06, DD-PBE0, HISS, with the search for lower states, in our DFT code, 5 runs (155 atoms): 36 to 44 s each on one H100.", "HSE06 saddle search and single point, in our DFT code, 3 runs (155 atoms): 23 to 49 s each on one H100.", "the whole cell's rough r²SCAN force constants, by finite differences, in our DFT code, 5 runs (155 atoms): 109 to 119 s each on one H100.", "r²SCAN relaxation and single point, in our DFT code, 2 runs (155 atoms): 138 to 147 s each on 8 vCPUs (AMD EPYC).", "HSE06 relaxation and single point, in our DFT code, 2 runs (155 atoms): 23 to 29 s each on one H100."]}